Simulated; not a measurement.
{"formula": "Sc3ZrIr4", "space_group": "R-3m", "property": "electric field gradients and quadrupole couplings", "method": {"name": "r²SCAN", "program": "dft", "known_error": "These runs use the DFT code's usual PAW data, as the ground state did."}, "notes": ["The gradients are for atoms at rest. Vzz is the tensor's principal value of largest size. A coupling is the size of eQVzz/h, for the isotope's tabulated quadrupole moment Q (Stone, IAEA, INDC(NDS)-0833, 2021). A site's number counts its element's sites in the structure's order.", "Spin–orbit coupling is left out, which can move the gradients at and beside Ir. In our tests it moved some heavy elements' by next to nothing, and Bi's in Bi₂Se₃ by over half.", "The gradients are those of the magnetic state, whose order, uneven filling of the orbitals or slight distortion can give a site a gradient or an asymmetry that the structure's symmetry forbids. Where it makes a site's atoms differ, the largest is given. An NQR line leaves out the hyperfine field of that order, which would split it."], "caution": "Some of these results are doubtful; see the notes after them.", "structure": {"cell": {"a": 4.583, "c": 22.445}, "sites": [["Sc", "3a", 0, 0, 0], ["Sc", "6c", 0, 0, 0.252], ["Zr", "3b", 0, 0, 0.5], ["Ir", "6c", 0, 0, 0.1259], ["Ir", "6c", 0, 0, 0.3759]], "relaxed_in": "r²SCAN", "starting_structure": "a calculated one from the Alexandria database"}, "values": {"sites": {"Sc1": {"Vzz_1e21_V_per_m2": 0.09, "asymmetry": 0.0, "isotope": "45Sc", "quadrupole_coupling_size_MHz": 0.485, "highest_NQR_line_MHz": 0.104}, "Sc2": {"Vzz_1e21_V_per_m2": 0.01}, "Zr": {"Vzz_1e21_V_per_m2": -0.15, "asymmetry": 0.0, "isotope": "91Zr", "quadrupole_coupling_size_MHz": 0.635, "highest_NQR_line_MHz": 0.191}, "Ir1": {"Vzz_1e21_V_per_m2": -1.02, "asymmetry": 0.0, "Vzz_axis": "along c (towards a neighbouring Sc)", "isotope": "191Ir", "quadrupole_coupling_size_MHz": 20.0, "highest_NQR_line_MHz": 10.0}, "Ir2": {"Vzz_1e21_V_per_m2": 1.35, "asymmetry": 0.0, "Vzz_axis": "along c (along its bonds to Sc and Zr)", "isotope": "191Ir", "quadrupole_coupling_size_MHz": 26.6, "highest_NQR_line_MHz": 13.3}}}, "ground_state": {"method": "r²SCAN", "program": "dft", "energy_above_hull_meV_per_atom": 27, "magnetic_order": "ferromagnetic", "kind_of_order_is_decided_in_this_method": false}, "notes_on_the_results": {"notes": ["By Löwdin's projections in the DFT code, Ir1's d orbitals hold 8.08 electrons, and dxy + dx²−y² − (dxz + dyz)/2 − dz² is −0.03, with z along the axis of Vzz; Ir2's d orbitals hold 8.11 electrons, and dxy + dx²−y² − (dxz + dyz)/2 − dz² is +0.03, with z along the axis of Vzz. These counts move charge from anions to cations, so they compare only between sites with like neighbours, and to about 0.03 electron. A positive imbalance makes Vzz more positive, but uneven p orbitals, which aren't counted, often outweigh it.", "The gradient at Ir1 and Ir2 is less sure than the known error says.", "At Sc1, Sc2 and Zr, a coarser mesh of k-points may change the gradient by up to a quarter, or by 0.04 × 10²¹ V/m² where it is small.", "At Sc2 the asymmetry comes out as 0.00, and 45Sc's coupling and highest NQR line as 0.029 and 0.006 MHz. Only Vzz is given as a value, and it shows only that the gradient is near zero, since in a metal so small a one may be mostly the k-mesh's noise.", "The remaining notes are on the crystal's structure and ground state.", "The magnetic order is undecided, since the lowest states are too close to rank with confidence. DFT often gives a metal weak moments that the real one lacks, so this one's may not be real."]}, "run_times": {"this_property": ["r²SCAN single point with electric field gradients (8 atoms, 2,916 k-points, spin-polarised): 48 s on 16 vCPUs (Intel Xeon).", "r²SCAN single point with electric field gradients on a coarser k-mesh as a check (8 atoms, 1,372 k-points, spin-polarised): 77 s on 4 vCPUs (Intel Xeon).", "r²SCAN single point (8 atoms, 864 k-points, spin-polarised): 26 s on 16 vCPUs (AMD EPYC).", "Together these used 25 vCPU-minutes."]}}